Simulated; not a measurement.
{"formula": "CrVS3", "space_group": "R-3", "property": "altermagnetism and spin splitting", "method": {"name": "r²SCAN", "program": "dft", "known_error": "Its classing of a given order agreed with a second analysis for all 137 antiferromagnets in our tests, so it is as sure as the calculated order and structure."}, "notes": ["These values belong to the calculated collinear order, which may well not be the real one, and another order would have others.", "The remaining notes are on the crystal's structure and ground state.", "r²SCAN can choose the wrong magnetic order, or give one to a crystal that really has none."], "caution": "The crystal's structure or ground state is in some doubt; see the notes after the results.", "structure": {"cell": {"a": 5.99, "c": 16.458}, "sites": [["Cr", "6c", 0, 0, 0.1583], ["V", "6c", 0, 0, 0.3402], ["S", "18f", -0.0153, 0.3344, 0.5822]], "relaxed_in": "r²SCAN", "starting_structure": "a calculated one from the Alexandria database"}, "values": {"is_altermagnet": false, "largest_spin_moment_within_a_sphere_μB": 2.67}, "ground_state": {"method": "r²SCAN", "program": "dft", "energy_above_hull_meV_per_atom": 31, "magnetic_order": "antiferromagnetic"}, "notes_on_the_results": {"notes": ["In the calculated order, spins are parallel out to 2.99 Å, and opposed in 2/3 of the V–V pairs at 3.47 Å and in 1/3 of the Cr–Cr pairs at 3.47 Å. The real crystal's pattern can be another.", "It isn't an altermagnet, since a translation takes one spin's atoms to the other's, which makes the two spins' bands the same at every k-point. None of the orders that were searched is one.", "The remaining notes are on the crystal's structure and ground state.", "Another structure of this formula, one from Alexandria in space group P2_1/m, lies 20 meV per atom below the crystal.", "In its magnetic order, a distortion strains the crystal by up to 1.6% and shifts atoms by up to 0.08 Å, which is averaged out in the structure that is given.", "Without a U, the gap in r²SCAN of a compound with moments on an open d shell can be several times too narrow."]}}